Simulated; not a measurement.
{"material": "amorphous Nd₀.₇Dy₀.₃O₁.₅ on InAs", "family": "amorphous insulators on silicon, germanium and other cubic channels", "design": {"channel": "InAs", "host": "Nd", "guest": "Dy", "share": 0.3, "nitrogen": 0}, "what": "band alignment of amorphous Nd₀.₇Dy₀.₃O₁.₅ and InAs(001), as the mean of 10 stacks", "method": "A stack is periodic, with two abrupt interfaces on InAs(001), and has no native oxide, interlayer, hydrogen or fixed charge. Both of the channel's faces end in In. The insulator has just enough extra anions to take the electrons of the faces' cut bonds. The insulator was melted and quenched between the faces by the learned potential PET-MAD, with every mass set to 25 u, under restraints that keep the channel whole, its back bonds free of anions, the anions apart and the film unpolarised. Then r²SCAN relaxed it for up to about eight steps at one k-point, with the channel's inner planes held, and lined up the two sides by the potentials at their atoms. The insulator's edges are medians over 6 cells of the glass alone, which PET-MAD quenched and r²SCAN relaxed. They are from PBE0 with 1/ε∞ of exact exchange, in one snapshot of PET-MAD's zero-point and 300 K vibrations. The channel's edges are HSE06's at r²SCAN's lattice, with the valence edge raised as spin–orbit coupling raises r²SCAN's. The code is our DFT code, but for the channel's lattice and spin–orbit shift and the glass's ε∞, which are VASP's. The optical permittivity is from r²SCAN in VASP.", "check_against_measurements": {"summary": "This method failed its check, against internal photoemission from one group on 12 channels and photoemission from seven groups on silicon. Between channels, a change in the insulator's conduction edge over the channel's valence edge was 0.68 eV off (root mean square), where 0.5 was allowed and predicting no change gives 0.70. A change of insulator was 0.69 eV off for electrons, against 0.64, and 0.87 for holes, against 0.92. Without silica, both were about twice as far off as predicting no change. Against internal photoemission, the conduction edges of insulators other than silica lay 0.5 eV too low on silicon, on average, and 0.5 eV too high on germanium. Barriers for holes were 0.7 eV too high on average, and Al₂O₃'s and HfO₂'s on silicon 0.9 to 2.3 eV too high. Nine of the alloy channels weren't compared, SiGe among them. The channel's gap, which the barrier for electrons subtracts, is unchecked, as are the density, the permittivity and the bonds.", "properties": {}}, "known_limit": "Where our DFT code holds a lanthanide's 4f shell in the core, it uses pslibrary's PAW files with an added f projector. That projector was set by agreement with VASP, so a repeat in VASP isn't wholly independent.", "caveats": ["The potential feels no long-range field, and it sets where the ions near the interface end up, and so the interface's dipole. Melting eight pairs again in r²SCAN moved their mean barriers by up to 0.7 eV, and the standard errors leave that out.", "A stack has a gap if r²SCAN gives it over 0.3 eV at its one k-point. The others are averaged in, and the mean is unsound if they are the majority.", "The learned potential treated Dy as Y. DFT has Dy with its 4f shell in the core, so the edges leave out any 4f levels.", "The learned potential treated Nd as La. DFT has Nd with its 4f shell in the core, so the edges leave out any 4f levels.", "By our own rule, a cell is partly crystallised if its cations' strongest Bragg peak is over half a perfect crystal's. Glassy ones have 0.15 to 0.4 of it, and some lie between.", "The hybrid's gaps of these glasses can miss those of real films by about 2 eV either way. Silica's is 9.9 eV against a measured 8.9 (Afanas'ev and Stesmans, 2000)."], "percent_of_stacks_with_a_gap": 100.0, "channel_gap_ev": 0.236, "values": {"electron_barrier_ev": 3.007, "hole_barrier_ev": 1.781, "insulator_gap_ev": 5.024, "density_g_cm3": 6.973, "optical_permittivity": 4.025}, "standard_errors_of_sampling": {"electron_barrier_ev": 0.125, "hole_barrier_ev": 0.066, "insulator_gap_ev": 0.103, "density_g_cm3": 0.064, "optical_permittivity": 0.04}, "standard_deviation_between_stacks_ev": 0.178, "with_the_glass_edges_from": {"r2scan": {"electron_barrier_ev": 2.496, "hole_barrier_ev": 0.881}, "hse06": {"electron_barrier_ev": 2.799, "hole_barrier_ev": 1.529}, "dielectric_dependent_pbe0_at_rest": {"electron_barrier_ev": 3.15, "hole_barrier_ev": 1.918}}, "partly_crystallised_but_counted_with_the_rest": {"stacks": "3 of 10", "cells_of_the_glass": "2 of 6"}, "definitions": "The barrier for holes is the channel's valence edge less the insulator's, and that for electrons is the insulator's conduction edge less the channel's. By our own rule, the glass's valence edge passes over one filled level for every 20 anions, which in oxides usually puts it 0.2 to 0.7 eV under the highest, and with nitrogen can put it further. Its conduction edge passes over up to as many empty levels that are spread over fewer than ten atoms.", "run_times": ["r²SCAN and HSE06 on the channel's crystal in our DFT code (8 atoms): 52 s on 16 vCPUs (AMD EPYC).", "melt, quench and vibrations of the glass with PET-MAD, 6 runs (100 atoms): 1,893 to 3,154 s each on 4 vCPUs (AMD EPYC).", "r²SCAN relaxation of the glass in our DFT code, 6 runs (100 atoms): 210 to 644 s each on 16 vCPUs (Intel Xeon).", "levels of the glass in our DFT code, once with HSE06 and twice with dielectric-dependent PBE0, 6 runs (100 atoms): 318 to 732 s each on 16 vCPUs (Intel Xeon).", "melt and quench of the insulator on the channel with PET-MAD, 10 runs (240 atoms): 828 to 2,774 s each on 16 vCPUs (AMD EPYC, Intel Xeon).", "r²SCAN relaxation of the stack in our DFT code, 10 runs (240 atoms): 406 to 1,346 s each on 16 vCPUs (AMD EPYC, Intel Xeon)."]}